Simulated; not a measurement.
{"formula": "Na2Mg2WO6", "space_group": "C2/m", "property": "refractive index and optical absorption", "method": {"name": "r²SCAN by independent particles, moved to HSE06's gap, without excitons, local fields, phonons or spin–orbit coupling", "program": "dft", "known_error": "In our tests on 54 crystals with direct gaps over 1.2 eV, it missed the refractive index measured below the gap by 3% on average, while Abbe numbers were about a quarter too high, and absorption near the edge was often only half the measured."}, "notes": ["If p, d or f levels of W form a band edge, spin–orbit coupling mixes them, which can brighten a weak or forbidden transition, though not one that parity forbids.", "The onsets share the error of HSE06's gap. In our tests on 35 oxides of early transition metals to which it gave over 4 eV, HSE06's gap was always wider than the measured one, mostly an edge of absorption, by 1.0 eV on average.", "Coordinates of k are in the reciprocal axes of the conventional cell.", "The remaining notes are on the crystal's structure and ground state.", "In a wide-gap oxide of Ti, V, Nb, Ta, Mo or W, the gap in r²SCAN is typically 0 to 15% below the measured edge of absorption, by our tests."], "caution": "Some of these results are doubtful; see the notes after them.", "structure": {"cell": {"a": 5.29, "b": 8.944, "c": 5.755, "beta": 109.2}, "sites": [["Na", "4g", 0, 0.1751, 0], ["Mg", "4h", 0, 0.3362, 0.5], ["W", "2c", 0, 0, 0.5], ["O", "4i", 0.2376, 0, 0.3081], ["O", "8j", 0.2191, 0.1577, 0.6948]], "relaxed_in": "r²SCAN", "starting_structure": "a calculated one from the Alexandria database"}, "values": {"refractive_index_at_long_wavelengths": 1.87, "electronic_permittivity": 3.5, "refractive_index_at_589_nm": 1.92, "refractive_index_at_589_nm_by_polarisation": {"nearly perpendicular to the ab plane": 1.85, "at 3° from a": 1.94, "along b": 1.96}, "birefringence_at_long_wavelengths": 0.1, "birefringence_at_589_nm": 0.111, "abbe_number": 27, "onset_of_direct_absorption_at_1_per_μm_eV": 4.99, "onset_above_band_gap_eV": 0.2, "onset_of_direct_absorption_at_10_per_μm_eV": 5.21, "direct_absorption_at_589_nm_per_μm": 0, "efficiency_of_an_ideal_solar_cell_0.5_μm_thick_by_direct_absorption_percent": 0.0}, "ground_state": {"method": "r²SCAN", "program": "dft", "energy_above_hull_meV_per_atom": 74, "magnetic_order": "none"}, "notes_on_the_results": {"notes": ["Every transition is moved up by 1.08 eV, which makes the least direct gap 4.83 eV, as in HSE06. The band gap in HSE06 is 4.79 eV, and without phonons nothing is absorbed between the two.", "The transition across r²SCAN's least direct gap, at the zone-boundary point k = (0, 1, 0), is forbidden or nearly so: its Kane energy 2|p|²/m is under 0.01 eV. The first transition at that point whose mean Kane energy is 1 eV or more lies 1.09 eV higher.", "The polarisations' onsets lie close together: their spread, from where one reaches 1 per μm to where all do, is 0.07 eV.", "Up to 12 eV, the mean ε₂, smoothed by 0.1 eV, has 5 peaks, of which the lowest in energy and the most prominent are 5.9 at 5.6 eV, 6.6 at 6.3 eV, 2.3 at 7.6 eV and 3.8 at 10.8 eV.", "Spin–orbit coupling, which is left out, narrows the least direct gap by 0.06 eV, and may move the onsets by as much."]}, "run_times": {"this_property": ["HSE06 single point with band energies (11 atoms, 45 k-points, bands at 5 k-points): 14 s on 16 vCPUs (Intel Xeon).", "r²SCAN single point with independent-particle optics (11 atoms, 135 k-points, 79 bands, k·p interpolation between the k-points): 59 s on 4 vCPUs (Intel Xeon).", "r²SCAN single point with independent-particle optics (11 atoms, 135 k-points, 1 k-point for the optics, 24 empty bands): 17 s on 4 vCPUs (Intel Xeon).", "Together these used 8.8 vCPU-minutes."]}}